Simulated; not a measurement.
{"formula": "ZnAl2Cl8", "space_group": "C2/m", "property": "Bader charges", "method": {"name": "r²SCAN+rVV10, with Bader's analysis of the density", "program": "our DFT code", "known_error": "In our tests on over 100 crystals, our DFT code's and VASP's mean charges of an element differed by 0.01 e in the median, and by about 0.3 e at most, in perchlorates, where our DFT code's match a calculation with all the electrons."}, "notes": ["Sites are numbered by element in the order of the structure's list, and are given only where an element's atoms differ by 0.05 e or more.", "A Bader charge is not an oxidation state: in a salt it's usually smaller, and in an alloy it also counts how the atoms share the space.", "Our own script averages the atoms' charges, and gives any maximum of the density on a bond between two like atoms of a non-metal or metalloid to those atoms.", "The remaining notes are on the crystal's structure and ground state.", "The gap of a halide in r²SCAN+rVV10 is typically 25 to 35% too narrow, by our tests."], "caution": "The crystal's structure or ground state is in some doubt; see the notes after the results.", "values": {"mean_charges_e": {"Zn": 1.24, "Al": 2.46, "Cl": -0.77}, "charges_of_unlike_sites_e": {"Cl1": -0.78, "Cl2": -0.81, "Cl3": -0.74}, "mean_basin_volumes_Å3": {"Zn": 10.4, "Al": 4.6, "Cl": 31.9}}, "structure": {"cell": {"a": 12.563, "b": 7.513, "c": 5.877, "beta": 92.57}, "sites": [["Zn", "2a", 0, 0, 0], ["Al", "4i", 0.1762, 0, 0.6272], ["Cl", "4i", 0.1674, 0, 0.2596], ["Cl", "4i", 0.3376, 0, 0.7325], ["Cl", "8j", 0.0858, 0.22, 0.7651]], "relaxed_in": "r²SCAN+rVV10", "starting_structure": "a calculated one from the Alexandria database"}, "ground_state": {"method": "r²SCAN+rVV10", "program": "our DFT code", "energy_above_hull_meV_per_atom": 39, "magnetic_order": "none"}, "notes_on_the_results": {"notes": ["The remaining notes are on the crystal's structure and ground state.", "The crystal's relaxation moved far from the starting structure.", "Another structure of this formula, one built by analogy with a form of MgAl₂Cl₈, in space group C2/c, lies 6 meV per atom below the crystal."]}, "run_times": {"this_property": ["Our DFT code, r²SCAN+rVV10 single point with Bader charges (11 atoms, 150 k-points): 9 s on 16 vCPUs (Intel Xeon)."]}}